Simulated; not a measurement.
{"molecule": "Sc(NMe2)2(OH)", "what": "The cross section and rate for the ionisation of bis(dimethylamido)(hydroxo)scandium by electrons, with its polarisability, in the gas", "formula": "C4H13N2OSc", "ligands": {"NMe2": "dimethylamido", "OH": "hydroxo"}, "about": "Each species is calculated as one molecule in vacuum, in its lowest form found. Molecules are chosen to fill series, and some have never been made.", "series": ["The ions of M(NMe2)2(OH), in the gas", "The ions of Sc(OH)X2, in the gas", "The ions of Sc(NMe2)2X, in the gas", "The ions of Sc(NMe2)₃₋ₙ(OH)ₙ, in the gas"], "method": {"structure": "The lowest form found of the neutral, a singlet, from starts that the learned potential OrbMol-v2 proposed. It was relaxed in ωB97X-D3(BJ), in PySCF.", "cross_section": "The binary-encounter-Bethe (BEB) model of Kim and Rudd (Phys. Rev. A 50, 3954), a formula with no fitted constant, on the binding and kinetic energies of Hartree–Fock orbitals from PySCF 2.15.1. Those are in def2-TZVP. The level with the largest share (68%) of the orbital that ωB97X-D3(BJ)'s ion lacks is moved to ωB97M-V's vertical ionisation energy, as is any that lies above that, and the others keep Hartree–Fock's energies, which are often too deep. The rates depend strongly on those levels, so they're rougher than the peak. It's the total over all the ions that a collision gives, but leaves out excitation followed by autoionisation. Orbitals of like energies are listed together. Atoms beyond Ne have that basis uncontracted, and SBKJC core potentials, after Huo and Kim (Chem. Phys. Lett. 319, 576). Ionisation from those cores is left out.", "on_G₀W₀'s_levels": "The same sum, on ωB97X-D3(BJ)'s orbitals in that basis, with their binding energies from PySCF's G₀W₀ (density-fitted, by analytic continuation), and with no level moved. Each estimates a band of the photoelectron spectrum, without spin–orbit coupling, though beyond about 20 eV a real band often breaks up into satellites. Levels that DFT puts deeper than 40 eV only keep DFT's energies, and are marked so. A level's make-up is Löwdin's, in the free atoms' orbitals.", "dipole_and_polarisability": "ωB97M-V without its VV10 term, in PySCF, with all electrons in x2c-TZVPPall and diffuse functions. The polarisability is the electronic part alone, from the dipole in small static fields."}, "checks_against_measurements": ["On 1 measured peak cross section of a transition metal's compound, BEB on Hartree–Fock's levels is off by 0.30 Å² (2.0%), but that is too few to judge. BEB on G₀W₀'s levels is off by 9.7%.", "The rates, and the cross sections away from the peak, aren't checked.", "On 23 measured first photoelectron bands of transition metals' compounds (mostly closed shells), G₀W₀ is off by a mean of 0.25 eV (2.6%) and at most 0.7 eV, which passes the limit of 5% that was set beforehand. Their deeper levels aren't checked.", "On 16 measured polarisabilities (of hydrides, halides, three metallocenes and OsO4), ωB97M-V is off by a mean of 0.31 Å³ (3.6%), which passes the limit of 6% that was set beforehand, as do its trends. It had no case like this one, so this counts as unchecked."], "vertical_ionisation_energy_eV": {"ωB97M-V": 7.73, "PBE0-D3(BJ)": 7.32, "r²SCAN-D4": 7.07, "B2GP-PLYP-D3(BJ)": 7.73, "CCSD(T)": 7.82}, "Hartree–Fock_orbitals_[binding_eV,kinetic_eV,electrons]": [[8.8, 38.9, 2, "moved to the ionisation energy"], [9.0, 39.8, 2], [11.5, 47.4, 2], [12.0, 42.0, 2], [12.8, 55.8, 2], [12.9, 50.2, 2], [13.4, 38.8, 2], [13.6, 33.9, 2], [14.2, 27.2, 4], [15.8, 33.7, 4], [16.3, 25.7, 4], [16.3, 29.2, 2], [16.8, 31.4, 2], [17.6, 51.5, 2], [22.0, 39.9, 4], [25.4, 36.6, 4], [31.4, 46.9, 4], [34.0, 74.4, 2], [43.7, 56.4, 6], [71.2, 32.5, 2], [305.8, 436.0, 8], [421.9, 601.9, 4], [558.1, 794.4, 2]], "BEB_cross_section_Å²": {"8 eV": 0.0562, "10 eV": 0.651, "12 eV": 1.39, "15 eV": 3.22, "20 eV": 7.56, "30 eV": 14.1, "50 eV": 19.7, "70 eV": 21.0, "100 eV": 20.7, "200 eV": 16.7, "500 eV": 9.92, "1000 eV": 6.04}, "its_peak": {"eV": 78, "Å²": 21.1}, "BEB_rate_coefficient_for_Maxwellian_electrons_m³_per_s": {"kT = 2 eV": {"value": 8.2e-16, "with_the_methods'_highest_and_lowest_ionisation_energies": [7.9e-16, 1.1e-15]}, "kT = 3 eV": {"value": 5.2e-15, "with_the_methods'_highest_and_lowest_ionisation_energies": [5.1e-15, 6.1e-15]}, "kT = 5 eV": {"value": 2.9e-14, "with_the_methods'_highest_and_lowest_ionisation_energies": [2.9e-14, 3.2e-14]}, "kT = 10 eV": {"value": 1.4e-13, "with_the_methods'_highest_and_lowest_ionisation_energies": [1.4e-13, 1.5e-13]}}, "on_G₀W₀'s_levels": {"G₀W₀_levels_[binding_eV,kinetic_eV,electrons,make-up]": [[8.0, 40.6, 2, "71% N 2p"], [8.1, 42.2, 2, "63% N 2p"], [10.3, 52.4, 2, "36% N 2p, 33% O 2p"], [10.9, 44.5, 2, "48% N 2p"], [11.2, 55.0, 4, "73% O 2p"], [12.5, 35.7, 2, "50% C 2p, 31% H 1s"], [12.9, 34.3, 2, "51% C 2p, 32% H 1s"], [13.5, 27.9, 4, "59% C 2p, 38% H 1s"], [14.7, 35.0, 4, "48% C 2p, 28% N 2p"], [15.1, 26.3, 4, "53% C 2p, 26% H 1s"], [15.1, 28.8, 2, "52% C 2p, 26% H 1s"], [15.5, 43.4, 2, "33% O 2p, 27% C 2p"], [15.9, 41.7, 2, "36% O 2p, 23% C 2p"], [19.5, 41.0, 4, "32% H 1s, 24% C 2p"], [22.5, 37.8, 4, "48% C 2s, 32% H 1s"], [26.7, 47.5, 4, "40% N 2s, 28% C 2s"], [29.2, 74.9, 2, "73% O 2s"], [37.9, 55.8, 6, "97% Sc 3p"], [60.8, 32.1, 2, "97% Sc 3s", "DFT's"], [279.8, 435.5, 8, "99% C 1s", "DFT's"], [390.9, 601.4, 4, "100% N 1s", "DFT's"], [521.7, 793.8, 2, "100% O 1s", "DFT's"]], "BEB_cross_section_Å²": {"8 eV": 0.00843, "10 eV": 0.753, "12 eV": 1.84, "15 eV": 4.27, "20 eV": 9.51, "30 eV": 16.8, "50 eV": 22.7, "70 eV": 24.0, "100 eV": 23.4, "200 eV": 18.7, "500 eV": 11.0, "1000 eV": 6.7}, "its_peak": {"eV": 74, "Å²": 24.1}, "BEB_rate_coefficient_for_Maxwellian_electrons_m³_per_s": {"kT = 2 eV": 1e-15, "kT = 3 eV": 6.6e-15, "kT = 5 eV": 3.7e-14, "kT = 10 eV": 1.7e-13}, "agreement": "Its first level, at 7.95 eV, is 3% above ωB97M-V's vertical ionisation energy. Its peak is 14% above that on Hartree–Fock's levels, and its rate at kT = 3 eV is 28% above theirs."}, "in_ωB97M-V": {"dipole_moment_D": 0.29, "mean_polarisability_Å³": 16.8}, "atoms_in_ωB97X-D3(BJ)_Å": "Sc 0.000 0.000 0.000; C -1.874 -2.321 -0.900; N -0.808 -1.385 -1.188; C -0.313 -1.545 -2.545; H -1.543 -3.375 -1.004; H -2.242 -2.195 0.132; H -2.742 -2.187 -1.577; H 0.499 -0.826 -2.749; H -1.107 -1.374 -3.300; H 0.090 -2.562 -2.723; C -0.009 1.342 2.673; N -0.637 0.310 1.866; C -1.691 -0.365 2.593; H 0.449 0.928 3.595; H -0.734 2.119 2.992; H 0.790 1.848 2.104; H -2.492 0.334 2.909; H -2.162 -1.145 1.973; H -1.312 -0.859 3.512; O 1.416 1.064 -0.661; H 2.127 1.593 -1.013", "run_times": ["ωB97X-D3(BJ) relaxations of a neutral species, with its vibrations, and its single points in four functionals and with spin–orbit coupling, and its ions at that structure, its Hartree–Fock orbitals and its dipole in small fields, in PySCF (21 atoms): 1,555 s on 8 vCPUs (AMD EPYC).", "ωB97X-D3(BJ) single points of a neutral and its cation, with the neutral's Hartree–Fock orbitals and G0W0 levels, in PySCF (21 atoms): 269 s on 8 vCPUs (Intel Xeon)."]}